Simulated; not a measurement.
{"formula": "K4NaPu3O8", "space_group": "R-3m", "property": "band gap", "method": {"name": "HSE06, without phonons or spin–orbit coupling", "program": "dft", "known_error": "We have no test on such magnets, and in our tests on four magnetic dioxides of actinides HSE06 missed the measured gap by 0.3 eV on average."}, "notes": ["Whether the gap is direct is left open, since the calculated cell is nearly 4 copies of a smaller one, whose bands it folds together.", "HSE06 with spin–orbit coupling isn't set up here for magnets.", "Spin–orbit coupling, which is left out, splits a partly filled f shell, and may change this gap markedly.", "The remaining notes are on the crystal's structure and ground state.", "A partly filled 5f shell has several states in r²SCAN, and a calculation can end in one that is up to 0.1 eV per atom above the lowest, with another gap and another ranking of the magnetic orders.", "r²SCAN can give a metal moments that are too large, or that the real one lacks, and can choose the wrong order."], "caution": "Some of these results are doubtful; see the notes after them.", "values": {"band_gap_eV": 0.59, "gap_type": null, "least_direct_gap_eV": null, "band_gap_with_spin_orbit_eV": null}, "structure": {"cell": {"a": 7.072, "c": 18.46}, "sites": [["K", "3a", 0, 0, 0], ["K", "9e", 0.5, 0, 0], ["Na", "3b", 0, 0, 0.5], ["Pu", "9d", 0.5, 0, 0.5], ["O", "6c", 0, 0, 0.2311], ["O", "18h", 0.152, 0.848, 0.1043]], "relaxed_in": "r²SCAN", "starting_structure": "a calculated one from the Alexandria database"}, "ground_state": {"method": "r²SCAN", "program": "dft", "energy_above_hull_meV_per_atom": 7, "band_gap_eV": 0.0, "band_gap_with_spin_orbit_eV": 0.0, "magnetic_order": "ferromagnetic", "kind_of_order_is_decided_in_this_method": false}, "notes_on_the_results": {"notes": ["HSE06's state is the lower of two that were found with the d or f orbitals filled differently, by 6 meV per atom.", "The structure was relaxed as a metal's, since r²SCAN leaves it no gap.", "The remaining notes are on the crystal's structure and ground state.", "The ground state's moments on plutonium are the spins alone, without the orbital moments that spin–orbit coupling brings. The real moments on plutonium, and their order, may be quite different, or they may vanish.", "The magnetic order is undecided, since the lowest states are too close to rank with confidence.", "The ground state's Fermi level lies less than 0.1 eV above a gap of about 0.6 eV, with 1 electron between them for every 16 atoms. r²SCAN puts the filled 5f levels of plutonium too high and the empty ones too low, which can close a gap, and then makes its magnetic order unreliable. Such salts are usually insulators, so the real crystal may well have a gap."]}, "run_times": {"this_property": ["HSE06 single point with band energies (16 atoms, 4×4×4 k-mesh, bands at 6 k-points, spin-polarised): 6.4 min on 16 vCPUs (Intel Xeon).", "HSE06 single point with band energies, 2 runs (16 atoms, 4×4×4 k-mesh, spin-polarised): 4.2 min (bands at 6 k-points) and 7.6 min (bands at 7 k-points) on 32 vCPUs.", "PBEsol+U single point, 2 runs (16 atoms, 2×2×2 k-mesh, spin-polarised): 12 to 14 s each on 4 vCPUs (Intel Xeon).", "PBEsol+U search for the lowest filling of the orbitals (16 atoms, 2×2×2 k-mesh, spin-polarised, light settings): 2.9 min on 4 vCPUs (Intel Xeon).", "Together these used 8.2 vCPU-hours."]}}